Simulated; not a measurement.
{"formula": "Sr4AlNbO8", "space_group": "P2_1/c", "property": "point defect", "of": {"defect": "F on O's site", "site": ["O", "4e", 0.1604, 0.699, 0.0219]}, "method": {"name": "HSE06 supercell at one k-point, with the atoms held where r²SCAN left them after a search in PBEsol, and corrected for its size", "program": "VASP 6.6.1, with our DFT code for the band gap and the permittivities, and pydefect 0.10.1 for the correction"}, "notes": ["Only the nearest neighbours are listed, so longer bonds may be left out.", "In such a compound of Nb, HSE06's gap may be too wide as well as too narrow, and the levels' depths err with it.", "The remaining notes are on the crystal's structure and ground state.", "In a wide-gap oxide of Ti, V, Nb, Ta, Mo or W, the gap in r²SCAN is typically 0 to 15% below the measured edge of absorption, by our tests."], "caution": "Some of these results are doubtful; see the notes after them.", "structure": {"cell": {"a": 7.175, "b": 5.821, "c": 19.715, "beta": 97.55}, "sites": [["Sr", "4e", 0.0019, 0.2499, 0.3651], ["Sr", "4e", 0.2115, 0.2205, 0.5463], ["Sr", "4e", 0.3611, 0.7162, 0.7906], ["Sr", "4e", 0.4738, 0.7516, 0.0966], ["Al", "4e", 0.2321, 0.7163, 0.4428], ["Nb", "4e", 0.1609, 0.2406, 0.7111], ["O", "4e", 0.0026, 0.5108, 0.7442], ["O", "4e", 0.049, 0.7099, 0.8747], ["O", "4e", 0.1604, 0.699, 0.0219], ["O", "4e", 0.2526, 0.0844, 0.9431], ["O", "4e", 0.2885, 0.0333, 0.1617], ["O", "4e", 0.2964, 0.5097, 0.1786], ["O", "4e", 0.3212, 0.2239, 0.2948], ["O", "4e", 0.439, 0.6589, 0.9216]], "relaxed_in": "r²SCAN", "starting_structure": "a calculated one from the Materials Project"}, "values": {"host_band_gap_eV": 4.61, "stable_charges": [1, 0], "further_charges_may_be_stable": true, "transition_levels": [{"charges": "+1/0", "above_valence_band_eV": null, "below_conduction_band_eV": null}]}, "ground_state": {"method": "r²SCAN", "program": "our DFT code", "energy_above_hull_meV_per_atom": 5, "magnetic_order": "none"}, "notes_on_the_results": {"notes": ["Charges from +1 to −1 were calculated, in a supercell of 112 atoms whose images lie 9.2 Å apart. There, at one mean-value k-point, away from Γ, VASP relaxed eleven defect structures with PBEsol, and then, with r²SCAN, the best at each charge that the defect held. A relaxation stops, often at its first step in the second functional, once it is predicted to gain under 4 meV more in the first or 8 meV in the second, and that gain is counted. One that runs out of steps may have up to 50 meV left. The size correction (after Kumagai and Oba) uses a static permittivity of 16 to 43 by axis. Of three sites it is on the one that is lowest at a charge of +1, by 0.06 and 0.32 eV in PBEsol. Its other charges were started only there, and on another site its levels may differ. Of the eight sites that O has, only three were calculated.", "VASP then ran HSE06 on two of the defect's structures and on the perfect cell, with the atoms held. Those are the states that were stable in r²SCAN or might become so, and the hybrid hasn't tested any other charge. The valence-band top is the perfect cell's highest level, moved by r²SCAN's step from its k-point to the true top, and the gap of 4.6 eV is HSE06's by our DFT code.", "A carrier is widely spread in the hybrid. In so small a cell its exchange with itself and the size correction then make its level too deep, so that isn't settled.", "As the Fermi level rises through the gap, the defect's charge goes from +1 to 0. (+1/0) isn't settled, and came out 4.19 eV above the valence-band top and 0.42 eV below the conduction-band bottom. No negative state was found to be stable in the gap (but no starting structure put a second electron into the first one's distortion).", "Counting from the valence-band top, the study from r²SCAN's energies, in the same gap, has (+1/0) at 3.95 eV. That study's energy at a charge of 0 isn't plain r²SCAN's, whose self-interaction tends to spread a carrier. The trapped electron's energy is taken from its orbital, as calculated in the same structure without that carrier. Not all of that study's levels are settled.", "At a charge of +1, it has 1 Al at 1.82 Å and 2 Sr at 2.57 Å, where O had 1 Al at 1.77 Å and 3 Sr at 2.51 to 2.66 Å (of which 1 Sr is now 2.99 Å away), and lies 0.3 Å off the site. At a charge of 0, with one unpaired electron and 69% of the atoms' spin on three Nb, it has 1 Al at 1.80 Å and 2 Sr at 2.58 Å, where O had 1 Al at 1.77 Å and 3 Sr at 2.51 to 2.66 Å (of which 1 Sr is now 3.01 Å away), and lies 0.3 Å off the site.", "At a charge of 0 a carrier has a wide orbital, which in so small a cell gains up to 0.08 eV too much by exchange with itself, so it may be bound that much less. With self-interaction taken out, the study in r²SCAN traps an electron 0.66 eV from the conduction-band bottom, at a charge of 0. Methods can differ by half an eV or more on such a carrier, even on one structure.", "At a charge of −1 the extra electrons spread widely from each of the search's usual starting structures that settled in PBEsol, whose conduction band lies too low. So three distorted starting structures were relaxed again at a k-point where that band lies 0.32 eV higher. None gave a settled structure with those electrons localised in the gap. A DX centre isn't ruled out."], "on_the_method": {"known_error": "Twenty donors' levels were 0.13 eV from measured ones on average, but the eight deeper than 0.1 eV were 0.3 off and the worst 1.2."}}, "run_times": {"this_property": ["Our DFT code, r²SCAN single point (56 atoms, 12 k-points): 9 s on 16 vCPUs (AMD EPYC).", "Our DFT code, HSE06 single point with band energies (56 atoms, 8 k-points, bands at 1 k-point): 3.5 min on 32 vCPUs (Intel Xeon).", "Our DFT code, r²SCAN single point with band energies (56 atoms, 24 k-points, bands at 4 k-points): 17 s on 16 vCPUs (AMD EPYC).", "Our DFT code, r²SCAN DFPT Γ-point phonons, permittivity and Born charges with their ground state (56 atoms, 12 k-points, further k-points of its own for the field's response): 4.1 min on 16 vCPUs (AMD EPYC).", "pydefect, finite-size charge corrections, 15 runs: 2 to 4 s each on 4 vCPUs, summing to 42 s.", "Its runs, timed or not, include those on the perfect crystal, and the semilocal search for the defect's structures."]}}